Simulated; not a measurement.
{"material": "R-3c GaF₃(01-12) on Fm-3m K₂Pt(111)", "family": "junctions of semiconductors and insulators", "design": {"substrate": "K2Pt", "film": "GaF3", "fit": 1}, "method": "One abrupt interface between two stoichiometric slabs in vacuum, at 0 K, with the film strained to the substrate. Indices are on the axes of each space group's standard setting. Each crystal was relaxed beforehand in r²SCAN+rVV10 in VASP. The learned potential PET-MAD ranked its faces and endings, and with D3 chose the arrangement, and but for magnetic metals and some other magnets set the film's thinning and inner displacements and each slab's far face, which DFT holds as they are. r²SCAN+rVV10 in our DFT code (PAW, 480 eV, dipole correction) relaxed up to 6 Å on each side of the interface, and the same atoms of each slab alone, for up to three pairs of endings. The values are those of the pair with the highest work of separation less the cost of its two cuts, which is the potential's less what the bare slabs gain in DFT. Band edges are those of the unstrained bulk crystals in HSE06, plus any spin–orbit shift from r²SCAN in VASP, lined up by the atoms' potentials in each slab's middle, and followed to the interface along any field there.", "check_against_measurements": {"summary": "The valence offsets were compared with published measurements on 103 pairs, whatever face was measured, and the conduction offsets on 40, many of them derived from measured gaps. They were 0.91 and 0.93 eV off (root mean square). Half of the valence offsets were within 0.38 eV, but 19 missed by over 1 eV, and the worst by 3.9 eV. Sorted afterwards, those with a face that is said to be made neutral by a partly filled plane, or with a warning of a field, did no better than predicting no change, and those with a gap of over 6 eV were about 1.2 eV off. The work and the dipole are unchecked. About a fifth of the library was added after this comparison: most of its magnets, ordered alloys and semimetals, every crystal of over 24 atoms, and those with Pr, Nd or a noble gas.", "properties": {"valence offset": {"bar": "missed, with a mean error in a change of 0.92 eV, against a bar of 0.35 and 1.76 for predicting no change", "least_change_taken_as_resolved": "0.95 eV"}, "conduction offset": {"bar": "missed, with a mean error in a change of 0.70 eV, against a bar of 0.35 and 1.42 for predicting no change", "least_change_taken_as_resolved": "0.95 eV"}}}, "known_limit": "Our DFT code often warns that a k-mesh, which is shifted off Γ, lacks the crystal's symmetry. For 107 bulk crystals with that warning, the HSE06 gaps were within 0.1 eV of VASP's. Its effect on the slabs is untested.", "warnings": ["Nothing tests how far the two crystals would react in time, or whether this interface could be grown. Other faces, endings or oxygen contents can give very different values."], "caution": "Some of these results are doubtful; see the notes after them.", "substrate": {"formula": "K2Pt", "space_group": "Fm-3m", "lattice_lengths_A": [7.495, 7.495, 7.495], "face": "(111)", "cells_in_the_ending": 1, "outer_planes_before_relaxing": "K, Pt at 1.1 Å, K at 2.2 Å", "on_the_relaxed_bare_face": "each element's outermost atom lies at a depth of 0.0 Å for K and 1.1 Å for Pt", "hse06_gap_eV": 1.82, "r2scan_rvv10_gap_without_spin_orbit_coupling_eV": 1.55, "spin_orbit_coupling_included": true, "bare_ionisation_energy_eV": 2.93, "bare_electron_affinity_eV": 1.1}, "film": {"formula": "GaF3", "space_group": "R-3c", "lattice_lengths_A": [4.829, 4.829, 13.186], "face": "(01-12)", "cells_in_the_ending": 1, "outer_planes_before_relaxing": "F, F₂ at 1.3 Å, Ga₂ at 1.8 Å, F₂ at 2.2 Å (the cut goes through a plane of F₂, and leaves it partly filled, with F)", "on_the_relaxed_bare_face": "each element's outermost atom lies at a depth of 0.0 Å for F and 1.6 Å for Ga", "note": "The lattice lengths are the unstrained crystal's, and the bare levels the strained film's.", "hse06_gap_eV": 7.76, "r2scan_rvv10_gap_without_spin_orbit_coupling_eV": 6.19, "spin_orbit_coupling_included": true, "bare_ionisation_energy_eV": 13.4, "bare_electron_affinity_eV": 5.64}, "fit": "2 cells of GaF₃(01-12) on 2 of K₂Pt(111), with [01-1-1] along [10-1], in 48.7 Å² and 132 atoms; the film is strained by +1.8% and −5.0% in the plane and +0.0% along its normal", "values": {"valence_offset_eV": -7.39, "conduction_offset_eV": -1.45, "work_of_separation_J_per_m2": 0.41, "shortest_distance_across_A": 2.64, "interface_dipole_eV": 3.08, "alignment": "staggered (type II), with the lower conduction edge in GaF₃ and the higher valence edge in K₂Pt"}, "standard_errors": {"valence_offset_eV": 0.2, "conduction_offset_eV": 0.2, "interface_dipole_eV": 0.2}, "definitions": {"valence_offset_eV": "The film's valence edge less the substrate's.", "conduction_offset_eV": "The film's conduction edge less the substrate's.", "work_of_separation_J_per_m2": "The energy to part the interface into two relaxed slabs, with the film still strained.", "shortest_distance_across_A": "The shortest distance between an atom of the substrate and one of the film.", "interface_dipole_eV": "How far joining raises the film's levels against the substrate's, from where a common vacuum level puts them.", "standard_errors": "Rough allowances for tied endings, a field in a slab, charge in r²SCAN's bands or a semimetal's gap on the k-mesh. They aren't statistical, and leave out the method's own error."}, "search": ["the learned potential PET-MAD, with D3's dispersion, relaxed 32 placings, and has a work of separation of 1.20 J/m² for this one", "K₂Pt ends, before relaxing and in one cell of its face, in K, Pt at 1.1 Å, K at 2.2 Å", "GaF₃ ends, before relaxing and in one cell of its face, in F, F₂ at 1.3 Å, Ga₂ at 1.8 Å, F₂ at 2.2 Å (the cut goes through a plane of F₂, and leaves it partly filled, with F)"], "other_endings": [], "bonding": "shortest distance across 2.64 Å (F–K, the film's atom first); contacts within 1.17 times their covalent radii and 0.7 Å of both atoms' shortest: F–K 8.2 per nm² at 2.64–2.92 Å", "structure": {"cell_A": [[5.3, 0.0, 0.0], [0.0, 9.18, 0.0], [0.0, 0.0, 60.48]], "symbols": "K Pt K K Pt K K Pt K K Pt K K Pt K K Pt K K Pt K K Pt K K Pt K K Pt K K Pt K K Pt K F F F Ga Ga F F F F F F Ga Ga F F F F F F Ga Ga F F F F F F Ga Ga F F F F F F Ga Ga F F F F F F Ga Ga F F F F F F Ga Ga F F F F F F Ga Ga F F F F F F Ga Ga F F F F F F Ga Ga F F F F F F Ga Ga F F F F F F Ga Ga F F F", "substrate_atoms": 36, "positions_from_the_learned_potential_A": [[0.01, 0.01, 6.77], [2.66, 1.54, 7.93], [0.01, 3.07, 9.01], [2.65, 1.53, 11.16], [0.0, 3.06, 12.23], [0.0, 0.0, 13.31], [0.0, 3.06, 15.47], [0.0, 0.0, 16.56], [2.65, 1.53, 17.64], [0.0, 0.0, 19.8], [2.65, 1.53, 20.88], [0.0, 3.06, 21.97], [2.65, 1.53, 24.13], [0.0, 3.06, 25.21], [5.29, 0.01, 26.36], [0.03, 3.05, 28.68], [5.22, 9.14, 29.43], [2.48, 1.14, 31.09], [2.66, 4.6, 6.77], [0.01, 6.13, 7.93], [2.66, 7.66, 9.01], [0.0, 6.12, 11.16], [2.65, 7.65, 12.23], [2.65, 4.59, 13.31], [2.65, 7.65, 15.47], [2.65, 4.59, 16.56], [5.3, 6.12, 17.64], [2.65, 4.59, 19.8], [0.0, 6.12, 20.88], [2.65, 7.65, 21.97], [0.0, 6.12, 24.13], [2.65, 7.65, 25.21], [2.66, 4.57, 26.35], [2.63, 7.6, 28.55], [2.71, 4.6, 29.4], [0.18, 6.24, 31.01], [1.39, 8.9, 53.71], [2.37, 1.96, 52.49], [4.95, 1.38, 52.56], [1.28, 0.43, 52.12], [3.91, 7.26, 51.78], [0.17, 8.18, 51.44], [2.96, 8.81, 51.49], [3.75, 1.95, 50.09], [1.11, 1.05, 50.26], [4.59, 8.77, 48.93], [1.95, 8.1, 48.94], [3.57, 7.3, 48.38], [0.93, 0.42, 48.47], [2.55, 1.21, 47.91], [5.21, 1.9, 47.92], [0.72, 8.93, 46.66], [3.4, 7.95, 46.66], [1.57, 1.89, 45.41], [4.21, 1.21, 45.4], [0.55, 0.4, 44.89], [3.2, 7.29, 44.89], [4.83, 8.1, 44.38], [2.19, 8.78, 44.38], [3.0, 2.04, 43.13], [0.38, 1.07, 43.12], [3.86, 8.77, 41.87], [1.19, 8.09, 41.86], [2.83, 7.29, 41.36], [0.18, 0.41, 41.36], [1.81, 1.21, 40.85], [4.47, 1.9, 40.85], [5.28, 8.93, 39.59], [2.66, 7.95, 39.59], [0.84, 1.89, 38.34], [3.48, 1.21, 38.33], [5.11, 0.39, 37.91], [2.46, 7.3, 37.85], [4.06, 8.13, 37.25], [1.4, 8.74, 37.24], [2.27, 2.01, 35.98], [4.93, 1.18, 36.15], [3.15, 8.69, 34.68], [0.36, 8.02, 34.66], [2.07, 7.2, 34.18], [4.74, 0.43, 34.53], [0.98, 1.1, 33.73], [3.69, 1.7, 33.63], [1.92, 7.82, 32.49], [1.39, 4.31, 53.71], [2.37, 6.55, 52.49], [4.95, 5.97, 52.56], [1.28, 5.01, 52.12], [3.91, 2.67, 51.78], [0.17, 3.59, 51.44], [2.96, 4.22, 51.49], [3.75, 6.54, 50.09], [1.11, 5.64, 50.26], [4.59, 4.18, 48.93], [1.95, 3.51, 48.94], [3.57, 2.71, 48.38], [0.93, 5.01, 48.47], [2.55, 5.8, 47.91], [5.21, 6.49, 47.92], [0.72, 4.34, 46.66], [3.4, 3.36, 46.66], [1.57, 6.48, 45.41], [4.21, 5.8, 45.4], [0.55, 4.99, 44.89], [3.2, 2.7, 44.89], [4.83, 3.51, 44.38], [2.19, 4.2, 44.38], [3.0, 6.63, 43.13], [0.38, 5.66, 43.12], [3.86, 4.18, 41.87], [1.19, 3.5, 41.86], [2.83, 2.7, 41.36], [0.18, 5.0, 41.36], [1.81, 5.8, 40.85], [4.47, 6.49, 40.85], [5.28, 4.34, 39.59], [2.66, 3.36, 39.59], [0.84, 6.48, 38.34], [3.48, 5.8, 38.33], [5.11, 4.98, 37.91], [2.46, 2.71, 37.86], [4.06, 3.54, 37.25], [1.41, 4.16, 37.25], [2.28, 6.61, 35.93], [4.94, 5.8, 36.16], [3.11, 4.14, 34.76], [0.33, 3.44, 34.75], [2.03, 2.65, 34.25], [4.71, 5.02, 34.57], [0.94, 5.69, 33.7], [3.72, 6.27, 33.6], [1.87, 3.24, 32.56]], "relaxed_positions_A": [[0.01, 0.01, 6.77], [2.66, 1.54, 7.93], [0.01, 3.07, 9.01], [2.65, 1.53, 11.16], [0.0, 3.06, 12.23], [0.0, 0.0, 13.31], [0.0, 3.06, 15.47], [0.0, 0.0, 16.56], [2.65, 1.53, 17.64], [0.0, 0.0, 19.8], [2.65, 1.53, 20.88], [0.0, 3.06, 21.97], [2.65, 1.53, 24.13], [0.0, 3.06, 25.21], [5.28, 0.01, 26.35], [0.05, 3.07, 28.59], [5.18, 9.19, 29.59], [2.49, 1.29, 30.97], [2.66, 4.6, 6.77], [0.01, 6.13, 7.93], [2.66, 7.66, 9.01], [0.0, 6.12, 11.16], [2.65, 7.65, 12.23], [2.65, 4.59, 13.31], [2.65, 7.65, 15.47], [2.65, 4.59, 16.56], [5.3, 6.12, 17.64], [2.65, 4.59, 19.8], [0.0, 6.12, 20.88], [2.65, 7.65, 21.97], [0.0, 6.12, 24.13], [2.65, 7.65, 25.21], [2.67, 4.58, 26.32], [2.61, 7.64, 28.52], [2.77, 4.62, 29.55], [0.19, 6.24, 30.93], [1.37, 8.87, 53.65], [2.35, 1.93, 52.43], [4.93, 1.35, 52.51], [1.26, 0.4, 52.06], [3.89, 7.23, 51.72], [0.15, 8.15, 51.38], [2.94, 8.78, 51.44], [3.72, 1.92, 50.04], [1.09, 1.02, 50.21], [4.57, 8.74, 48.88], [1.93, 8.07, 48.88], [3.55, 7.27, 48.33], [0.91, 0.39, 48.41], [2.53, 1.18, 47.86], [5.19, 1.87, 47.86], [0.7, 8.9, 46.6], [3.38, 7.92, 46.6], [1.55, 1.86, 45.35], [4.19, 1.18, 45.34], [0.53, 0.38, 44.83], [3.18, 7.26, 44.84], [4.81, 8.07, 44.32], [2.17, 8.76, 44.33], [2.98, 2.01, 43.07], [0.36, 1.04, 43.07], [3.83, 8.74, 41.82], [1.17, 8.06, 41.81], [2.81, 7.26, 41.3], [0.16, 0.38, 41.3], [1.79, 1.18, 40.79], [4.45, 1.87, 40.79], [5.26, 8.9, 39.54], [2.64, 7.92, 39.54], [0.82, 1.86, 38.28], [3.46, 1.18, 38.27], [5.09, 0.37, 37.8], [2.44, 7.25, 37.73], [4.07, 8.08, 37.24], [1.41, 8.74, 37.24], [2.26, 2.01, 35.95], [4.91, 1.1, 36.06], [3.14, 8.68, 34.66], [0.39, 8.01, 34.65], [2.07, 7.23, 34.08], [4.74, 0.41, 34.36], [1.02, 1.12, 33.67], [3.68, 1.75, 33.59], [1.9, 7.85, 32.41], [1.37, 4.28, 53.65], [2.35, 6.52, 52.43], [4.93, 5.94, 52.51], [1.26, 4.99, 52.06], [3.89, 2.64, 51.72], [0.15, 3.56, 51.38], [2.94, 4.19, 51.44], [3.72, 6.51, 50.04], [1.09, 5.61, 50.21], [4.57, 4.15, 48.88], [1.93, 3.48, 48.88], [3.55, 2.68, 48.33], [0.91, 4.98, 48.41], [2.53, 5.77, 47.86], [5.19, 6.46, 47.86], [0.7, 4.31, 46.6], [3.38, 3.33, 46.6], [1.55, 6.45, 45.35], [4.19, 5.77, 45.34], [0.53, 4.97, 44.83], [3.18, 2.67, 44.84], [4.81, 3.48, 44.32], [2.17, 4.17, 44.33], [2.98, 6.6, 43.07], [0.36, 5.63, 43.07], [3.83, 4.16, 41.82], [1.17, 3.47, 41.81], [2.81, 2.67, 41.3], [0.16, 4.97, 41.3], [1.79, 5.77, 40.79], [4.45, 6.46, 40.79], [5.26, 4.31, 39.54], [2.64, 3.33, 39.54], [0.82, 6.45, 38.28], [3.46, 5.77, 38.27], [5.09, 4.96, 37.81], [2.44, 2.66, 37.75], [4.07, 3.49, 37.25], [1.41, 4.16, 37.25], [2.26, 6.61, 35.91], [4.92, 5.75, 36.09], [3.1, 4.13, 34.78], [0.35, 3.43, 34.75], [2.04, 2.68, 34.17], [4.71, 4.99, 34.44], [0.96, 5.69, 33.65], [3.7, 6.27, 33.55], [1.85, 3.33, 32.52]], "largest_force_eV_per_A": 0.041}, "notes_on_the_results": {"warnings": ["GaF₃'s bare levels, and so the dipole, are those of its partly filled plane, and may be far from a real surface's. So may the line-up, where the crystals hardly bond.", "In r²SCAN's narrower gaps the two crystals' bands overlap, so charge that passes between them may make the offsets too small.", "The calculated cell of GaF₃ differs in shape from its measured one by over 5%, so the fit and the strains may not be the real crystal's."]}, "run_times": ["structure search with the learned potential PET-MAD and D3 (132 atoms): 427 s on 16 vCPUs (AMD EPYC).", "r²SCAN+rVV10 potentials and edges of a bulk crystal in our DFT code, 2 runs (3 to 8 atoms): 7 s each on 16 vCPUs (AMD EPYC).", "HSE06 band edges of a bulk crystal in our DFT code, 2 runs (3 to 8 atoms): 7 to 15 s each on 16 vCPUs (AMD EPYC, Intel Xeon).", "r²SCAN+rVV10 relaxation of a slab in our DFT code, 3 runs (36 to 132 atoms): 46 to 1,028 s each on 16 vCPUs (AMD EPYC, Intel Xeon).", "r²SCAN+rVV10 single point of a slab in our DFT code, 3 runs (36 to 132 atoms): 36 to 328 s each on 16 vCPUs (AMD EPYC, Intel Xeon)."]}